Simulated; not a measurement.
{"formula": "Bi2GaAlO6", "space_group": "P2_1/c", "property": "band gap under pressure", "method": {"name": "r²SCAN, from cells of slightly less and more volume with the shape and atoms relaxed, at 0 K", "program": "dft", "known_error": "In our tests of r²SCAN on nine mostly stiff crystals without moments, the gap's dE/d ln V was on average 1.0 eV from the measured one and its dE/dP 7 meV per GPa, though a soft crystal's error per GPa can be many times that."}, "notes": ["The slopes leave out spin–orbit coupling, which can change them.", "The remaining notes are on the crystal's structure and ground state.", "With spin–orbit coupling a gap in r²SCAN is usually too narrow, so it needn't be nearer the real one than the gap without."], "caution": "Some of these results are doubtful; see the notes after them.", "values": {"gap_slope_with_pressure_meV_per_GPa": null, "gap_slope_with_log_volume_eV": null, "least_direct_gap_slope_with_log_volume_eV": null, "hydrostatic_bulk_modulus_GPa": 188}, "structure": {"cell": {"a": 5.373, "b": 5.473, "c": 9.345, "beta": 125.06}, "sites": [["Bi", "4e", 0.2438, 0.0435, 0.7502], ["Ga", "2a", 0, 0, 0], ["Al", "2d", 0.5, 0, 0.5], ["O", "4e", 0.1768, 0.2065, 0.4625], ["O", "4e", 0.2575, 0.7152, 0.4619], ["O", "4e", 0.3297, 0.0191, 0.2547]], "relaxed_in": "r²SCAN", "starting_structure": "a calculated one from the Alexandria database"}, "ground_state": {"method": "r²SCAN", "program": "dft", "energy_above_hull_meV_per_atom": 80, "band_gap_eV": 3.11, "band_gap_with_spin_orbit_eV": 2.5, "magnetic_order": "none"}, "notes_on_the_results": {"notes": ["With 2% less and more volume (steps of 0.02 in ln V), and the shape and atoms relaxed, the pressure changes by +3.91 and −3.60 GPa, which is a bulk modulus of 188 GPa. Each 1% of volume changes a by 0.27%, b by 0.41% and c by 0.30%, and the angles too.", "The r²SCAN gap changes by +26 meV when squeezed and by −36 meV when stretched. Those make no single slope. The squeezed side alone gives a dE/d ln V of −1.28 eV and the stretched side −1.82, and neither counts as a result.", "The least direct gap changes by +16 meV when squeezed and by −28 meV when stretched. Those make no single slope. The squeezed side alone gives a dE/d ln V of −0.79 eV and the stretched side −1.41, and neither counts as a result.", "The remaining notes are on the crystal's structure and ground state.", "Without spin–orbit coupling, a wide gap in r²SCAN of an oxide of Bi is typically within about 10% of the measured edge of absorption."]}, "run_times": {"this_property": ["r²SCAN relaxation in a fixed cell, 7 runs (20 atoms, 200 k-points): from 12 s (1 step) to 36 s (5 steps) on 16 vCPUs (AMD EPYC), summing to 2.8 min.", "r²SCAN single point with band energies, 3 runs (20 atoms, 36 k-points): from 9 s (bands at 76 k-points) to 9 s (bands at 67 k-points) on 16 vCPUs (AMD EPYC), summing to 27 s.", "Together these used 51 vCPU-minutes."]}}